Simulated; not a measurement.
{"formula": "BaAlNbO5", "space_group": "C2/c", "property": "point defect", "of": {"defect": "Nb vacancy"}, "method": {"name": "HSE06 supercell at one k-point, with the atoms held where r²SCAN left them after a search in PBEsol, and corrected for its size", "program": "VASP 6.6.1, with our DFT code for the band gap and the permittivities, and pydefect 0.10.1 for the correction"}, "notes": ["Charges from +3 to −5 were calculated, in a supercell of 80 atoms whose images lie 10.6 Å apart. There, at one mean-value k-point, away from Γ, VASP relaxed 78 defect structures with PBEsol, and then, with r²SCAN, the best at each charge that the defect held. A relaxation stops, often at its first step in the second functional, once it is predicted to gain under 4 meV more in the first or 8 meV in the second, and that gain is counted. One that runs out of steps may have up to 50 meV left. The size correction (after Kumagai and Oba) uses a static permittivity of 13 to 146 by axis.", "The remaining notes are on the crystal's structure and ground state.", "In a wide-gap oxide of Ti, V, Nb, Ta, Mo or W, the gap in r²SCAN is typically 0 to 15% below the measured edge of absorption, by our tests."], "caution": "Some of these results are doubtful; see the notes after them.", "structure": {"cell": {"a": 7.042, "b": 9.358, "c": 7.524, "beta": 114.39}, "sites": [["Ba", "4e", 0, 0.3321, 0.25], ["Al", "4e", 0, 0.6898, 0.25], ["Nb", "4a", 0, 0, 0], ["O", "4e", 0, 0.0556, 0.25], ["O", "8f", 0.0856, 0.1989, 0.605], ["O", "8f", 0.204, 0.4281, 0.8987]], "relaxed_in": "r²SCAN", "starting_structure": "a guess, made by putting other elements into a known structure and scaling its cell"}, "values": {"stable_charges": null, "transition_levels": null}, "ground_state": {"method": "r²SCAN", "program": "our DFT code", "energy_above_hull_meV_per_atom": 56, "magnetic_order": "none"}, "notes_on_the_results": {"notes": ["VASP then ran HSE06 on ten of the defect's structures and on the perfect cell, with the atoms held. Those are the states that were stable in r²SCAN or might become so, and the hybrid hasn't tested any other charge. The valence-band top is the perfect cell's highest level, moved by r²SCAN's step from its k-point to the true top, and the gap of 4.5 eV is HSE06's by our DFT code.", "Its levels in HSE06 aren't settled, since not every run finished soundly.", "Counting from the valence-band top, the study from r²SCAN's energies, in the same gap, has (+3/−1) at 1.66 eV; (−1/−2) at 1.88 eV; (−2/−3) at 1.93 eV; (−3/−5) at 2.99 eV.", "These further numbers aren't settled. By HSE06's own states, at +3, +2, +1, 0, −1, −2, −3, −4 and −5, (+3/−1) lies 1.75 eV above the valence-band top, (−1/−3) lies 1.99 eV above the valence-band top, the metastable (−4/−5) lies 1.98 eV below the conduction-band bottom and (−3/−5) lies 1.41 eV below the conduction-band bottom."], "on_the_method": {"known_error": "This sort of defect wasn't checked systematically, but donors' levels deeper than 0.1 eV were 0.3 eV from measured ones on average, and anion vacancies' 0.5 eV."}}, "run_times": {"this_property": ["Our DFT code, r²SCAN single point (16 atoms, 45 k-points): 12 s on 4 vCPUs (Intel Xeon).", "Our DFT code, HSE06 single point with band energies (16 atoms, 24 k-points, bands at 5 k-points): 64 s on 16 vCPUs (Intel Xeon).", "Our DFT code, r²SCAN single point with band energies (16 atoms, 84 k-points, bands at 4 k-points): 24 s on 4 vCPUs (Intel Xeon).", "Our DFT code, r²SCAN DFPT Γ-point phonons, permittivity and Born charges with their ground state (16 atoms, 45 k-points, further k-points of its own for the field's response): 67 s on 16 vCPUs (Intel Xeon).", "Our DFT code, r²SCAN DFPT Γ-point phonons with their ground state (16 atoms, 160 k-points): 63 s on 16 vCPUs (Intel Xeon).", "pydefect, finite-size charge corrections, 107 runs: 2 to 9 s each on 4 vCPUs, summing to 5.1 min.", "Its runs, timed or not, include those on the perfect crystal, and the semilocal search for the defect's structures."]}}